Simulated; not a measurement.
{"formula": "Al2O3", "space_group": "R-3c", "property": "an insulator's quasiparticle gap, as photoemission measures it", "method": {"name": "a repeat of G₀W₀, starting from the crystal as relaxed in r²SCAN", "program": "VASP 6.6.1", "settings": {"start": "r²SCAN"}, "as_run": ["G₀W₀ was repeated only on a coarser k-mesh and with the smaller bases, with no estimate of the repeat's own error. The corrections for finer meshes and for the largest basis are our DFT code's in both results, and are unchecked."], "by_quantity": ["band gap, least direct gap: G₀W₀ from r²SCAN"], "the_first_calculation_in_general": "One step of many-body perturbation theory corrects a starting functional's band edges for screened exchange and correlation. Excitons, phonons and spin–orbit coupling, which usually lower absorption edges, are left out. Started from r²SCAN it averaged 0.1 eV above 24 simple solids' measured gaps, and started from HSE06 0.3, scattering by 0.2. From r²SCAN, shallow filled d levels left gaps too narrow, by 1.4 eV in CuCl and 0.5 in ZnO, probably partly because our basis is incomplete. Our DFT code calculates the quasiparticle levels. Our own scripts extrapolate them in plane waves and k-points, interpolate the corrections onto the crystal's denser bands, and for heavy atoms may estimate spin–orbit coupling from its effect in r²SCAN."}, "notes": ["VASP repeated G₀W₀ from r²SCAN on the ground state's structure, with its own PAW files, on 27 k-points. VASP also repeated the runs that extrapolate the basis, up to a cutoff of 260 eV in the screening, on a coarse mesh. The corrections for finer meshes and higher cutoffs are our DFT code's."], "caution": "Some of these results are doubtful; see the notes after them.", "values": {"band_gap_by_G₀W₀_from_r²SCAN_in_eV": 9.72, "least_direct_gap_by_G₀W₀_from_r²SCAN_in_eV": 9.72, "excess_of_the_least_direct_gap_over_the_band_gap_by_G₀W₀_from_r²SCAN_in_eV": 0}, "structure": {"cell": {"a": 4.759, "c": 12.995}, "sites": [["Al", "12c", 0, 0, 0.1481], ["O", "18e", 0.3064, 0, 0.25]], "relaxed_in": "r²SCAN", "starting_structure": "a measured one from the Crystallography Open Database"}, "notes_on_the_results": {"notes": ["Band gap by G₀W₀: 9.72 eV with VASP's runs in place of those of our DFT code, against 9.64 from our DFT code alone.", "G₀W₀ was repeated only on a coarser k-mesh and with the smaller bases, with no estimate of the repeat's own error. The corrections for finer meshes and for the largest basis are our DFT code's in both results, and are unchecked."]}, "run_times": {"this_calculation": ["VASP, G₀W₀@r²SCAN quasiparticle energies with their ground state, 4 runs (10 atoms): from 53 s (2×2×2 k-mesh, 224 bands, 100 eV screening cutoff) to 3.4 min (2×2×2 k-mesh, 832 bands, 260 eV screening cutoff) on 16 vCPUs, summing to 7.6 min."]}}